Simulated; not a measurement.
{"material": "perovskite SrTiO₃ with 1 Y for Ti and 1 Nb for Ti in 8 formula units, in the lowest arrangement found, stress-free", "wanted": "its permittivity, soft modes and gap, as a capacitor's dielectric", "series": ["perovskite SrTiO₃ with 1 M for Ti and 1 Nb for Ti in 8 formula units, in the lowest arrangement found, stress-free: M changes", "perovskite SrTiO₃ with n times 1 Y for Ti and 1 Nb for Ti, in the lowest arrangement found, stress-free: the share changes", "perovskite SrTiO₃ with 1 Y for Ti and 1 M for Ti in 8 formula units, in the lowest arrangement found, stress-free: M changes", "perovskite SrTiO₃ with 1 Y for Ti in 8 formula units, made neutral, in the lowest arrangement found, stress-free: what makes it neutral changes", "perovskite ATiO₃ with 1 Y for Ti and 1 Nb for Ti in 8 formula units, in the lowest arrangement found, stress-free: A changes", "perovskite SrMO₃ with 1 Y for M and 1 Nb for M in 8 formula units, in the lowest arrangement found, stress-free: M changes"], "method": "Plane-wave PAW DFT in VASP 6.6.1 (a patched build, r10), at 0 K and without spin, in a neutral periodic cell, Sr₈Ti₆YNbO₂₄. It has a cutoff of 600 eV, mostly the GW potentials, a correction for Pulay stress, and 8 k-points, moved a quarter of a step off Γ. The learned potential PET-MAD relaxed all 3 distinct arrangements of the added and missing atoms. It then searched for distortions from 40 shaken starts, and PBEsol relaxed its lowest 3 minima and went on from the lowest. As the cell repeats, its added Nb and Y atoms form endless rows of sites under 4 Å apart. Each functional relaxed the atoms and the lattice itself, and went on downhill wherever a vibration at Γ was unstable, alone or with a strain, whose stiffness was taken from the learned potential. So only distortions with this cell's period were tried. Force constants are by central differences: along all 117 directions in PBEsol, and along the soft and polar ones (19 in r²SCAN+rVV10 and 20 in the LDA) in the others, with PBEsol's between the rest. Optical permittivities and Born charges are by perturbation theory, which VASP doesn't have for meta-GGAs. So each permittivity that is labelled r²SCAN+rVV10 has that functional's structure and forces, but PBEsol's optical part and Born charges on that structure. For fields of 1 MV/cm, the atoms are relaxed at fixed strain under the field's forces on their zero-field Born charges, with the symmetry that the field leaves. Gaps are on a finer mesh through Γ. A hybrid's is for the r²SCAN+rVV10 structure, as PBEsol's gap there plus the hybrid's change from it on a coarse mesh. The dielectric-dependent hybrid is PBE0 with its share of exact exchange set to 1 over PBEsol's mean optical permittivity there.", "definitions": "Permittivities are relative and at fixed strain, for one domain with classical ions at 0 K, and have no part from moving walls, hopping defects or carriers. a, b and c are the conventional axes of the ideal perovskite structure, as this cell deforms them. Where it shears them, values along a, b and c are along the three perpendicular directions that lie nearest to them. A mean is a third of the trace. A numerical range is for every force constant being 0.1 eV/Å² stiffer or softer, and a permittivity is given as over a value where a direction that carries a dipole is too flat to resolve. The permittivity between two fields is the change in electric displacement over the change in field, each applied to the relaxed cell. An axis's soft mode is the lowest transverse vibration that gives at least a tenth of the ions' permittivity along it, or else the one that gives most. Where several give about a tenth, a slight change in the forces can change which that is. A negative frequency is an imaginary one. A polar distortion is one that allows a polarisation which the ions on their ideal sites wouldn't, and may be only a dopant's off-centring. Shifts are from the nearest ideal sites, less the anions' mean shift. Their polarisation has no part from the electrons, and includes that of the atoms that move around a dopant or vacancy, which isn't ferroelectricity. Space groups hold within 0.012 Å, and coordinations are Hoppe's effective ones. A cell's framework is the bonds of the cations on Ti's sites, up to 1.3 times each one's mean length. The cell counts as its phase while it keeps most of the ideal framework's bonds, gains few others, and keeps roughly its shape, so it may be tilted, distorted, or rebuilt around a dopant.", "known_errors": ["Against measurements, where the first method is judged by marks that were set beforehand. In these checks alone, a cell with any polar distortion counts as having a 1/ε of 0, since none of the measured crystals is ferroelectric.", "1/ε of titanates and KTaO₃ at room temperature, in r²SCAN+rVV10, PBEsol and the LDA: 5 values are off by a mean 46%, 61% and 32%, or with signs −43%, −61% and −12% (mark 20%). That misses. Scored again afterwards, with each polar cell's own permittivity: 5 values are off by a mean 36%, 42% and 32%, or with signs −33%, −41% and −12%.", "1/ε of rutile, titanates and BaZrO₃ under 50 K, in r²SCAN+rVV10, PBEsol and the LDA: 6 values are off by a mean 32%, 49% and 31%, or with signs −27%, −49% and −2.7% (mark 20%). That misses.", "1/ε between undoped oxides or their axes, in r²SCAN+rVV10, PBEsol and the LDA: 20 changes are off by 23%, 24% and 26% of their mean size (mark 50%); the sign is right in 20, 20 and 20 of 20 (mark 80%). That passes. Scored again afterwards, with each polar cell's own permittivity: 20 changes are off by 24%, 26% and 26% of their mean size; the sign is right in 20, 19 and 20 of 20.", "1/ε with doping or alloying, in rutile, perovskites and MgO, where Al in rutile has only a sign, in r²SCAN+rVV10, PBEsol and the LDA: 7 changes are off by 132%, 122% and 136% of their mean size (mark 50%); the sign is right in 8, 5 and 7 of 10 (mark 80%). That misses. Scored again afterwards, with each polar cell's own permittivity: 7 changes are off by 62%, 72% and 63% of their mean size; the sign is right in 8, 6 and 7 of 10.", "Whether a crystal, alloy or strained film is ferroelectric when cold, in r²SCAN+rVV10, PBEsol and the LDA: it's right in 17, 15 and 17 of 19 (mark 80%). That passes.", "SrTiO₃'s permittivity between ±1 MV/cm at room temperature, from a fit that is probably extrapolated, and which of two directions in rutile a field lowers more, in r²SCAN+rVV10, PBEsol and the LDA: 1 value is off by 39%, 54% and 17%, or with signs 39%, 54% and 17% (mark 30%); the sign is right in 1, 1 and 1 of 1 (mark 100%). That misses.", "Undoped oxides' soft modes at room temperature, in r²SCAN+rVV10, PBEsol and the LDA: 11 values are off by a mean 17%, 27% and 15%, or with signs −14%, −27% and −9% (mark 15%). That misses.", "Undoped oxides' lattice constants at room temperature, in r²SCAN+rVV10, PBEsol and the LDA: 12 values are off by a mean 0.2%, 0.3% and 1.2%, or with signs −0.2%, −0.3% and −1.2% (mark 0.5%). That passes.", "Undoped oxides' optical permittivity, which for the first method is PBEsol's on its structure, in r²SCAN+rVV10, PBEsol and the LDA: 7 values are off by a mean 15%, 16% and 15%, or with signs 15%, 16% and 15% (mark 10%). That misses.", "Undoped oxides' gaps, mostly optical ones, in HSE06, the dielectric-dependent hybrid, r²SCAN+rVV10, PBEsol and the LDA: 18 values are off by a mean 8%, 6%, 29%, 42% and 40%, or with signs −2.6%, 3.0%, −29%, −42% and −40% (mark 10%); 11 changes are off by 38%, 20%, 38%, 48% and 43% of their mean size (mark 50%); the sign is right in 10, 11, 10, 9 and 10 of 11 (mark 80%). That passes.", "Undoped SrTiO₃ is slightly ferroelectric here in r²SCAN+rVV10 and PBEsol, but not in the LDA, so a change that undoes this can raise its permittivity. The real crystal isn't polar even when cold, because of its ions' quantum motion, which is left out here.", "A ferroelectric cell's permittivity is that of one frozen domain. So a dopant or strain that makes it more polar can lower it here, and yet raise it at room temperature, by bringing the Curie point nearer. No such permittivity has a check against measurements.", "A finer k-mesh moved a soft mode's force constant by up to 0.1 eV/Å² in rutile, anatase and SrTiO₃, which is about 3% of a permittivity of 100, and 30% of one of 1,000. Equivalent axes can differ by as much. Four cases were repeated whole on finer meshes, which moved their gaps by under 1%.", "In the first 63 repeats in Quantum ESPRESSO, with other potentials, PBEsol's 1/ε differed by a median 3%. Soft crystals differed more: KTaO₃'s permittivity was about 330 here and 2,500 there, and BaO's 109 and 75.", "A doped cell is one arrangement, and not an average over them. So the arrangement, and the cell's shape, can decide the sign of a change, and of a trend with the share.", "The learned potential slightly favours polar forms. Of the first 135 cells that were searched again from another seed, two ended lower, by 1 and 4 meV per formula unit. "], "doubts": ["Some of these results are doubtful; see the notes after them."], "static_permittivity_along_a_b_c": {"r²SCAN+rVV10": [62.1, 48.1, 64.5], "PBEsol": [56.2, 44.9, 58.4], "LDA": [69.2, 49.8, 72.7]}, "mean_static_permittivity": {"r²SCAN+rVV10": 58.2, "PBEsol": 53.2, "LDA": 63.9}, "principal_static_permittivities": {"r²SCAN+rVV10": [44.5, 62.2, 68.0], "PBEsol": [41.3, 56.6, 61.7], "LDA": [49.3, 69.5, 72.8]}, "optical_permittivity_along_a_b_c": {"PBEsol on the r²SCAN+rVV10 structure": [5.46, 5.35, 5.47], "PBEsol": [5.44, 5.32, 5.44], "LDA": [5.57, 5.47, 5.58]}, "along c (the most polarisable axis in PBEsol)": {"static_permittivity's_numerical_range": {"r²SCAN+rVV10": [60.9, 70.8], "PBEsol": [55.8, 61.9], "LDA": [68.0, 81.0]}, "permittivity_between_fields_of_±1_MV_per_cm": {"r²SCAN+rVV10": 150, "PBEsol": 95.1, "LDA": 130}, "polarisation_gained_in_each_field_uC_per_cm2": {"r²SCAN+rVV10": [4.52, 21.91], "PBEsol": [4.28, 12.38], "LDA": [5.02, 17.81]}, "energy_stored_in_each_field_J_per_cm3": {"r²SCAN+rVV10": [2.1, 12.44], "PBEsol": [2.02, 8.53], "LDA": [2.35, 10.9]}}, "soft_mode_along_a_b_c_per_cm": {"r²SCAN+rVV10": [218, 159, 201], "PBEsol": [220, 154, 204], "LDA": [57, 160, 57]}, "its_share_of_the_ions'_permittivity": {"r²SCAN+rVV10": [0.11, 0.18, 0.25], "PBEsol": [0.18, 0.17, 0.18], "LDA": [0.1, 0.09, 0.13]}, "the_cell's_lowest_and_highest_optical_vibration_per_cm": {"PBEsol": [66, 822]}, "gap_eV": {"r²SCAN+rVV10": 2.55, "PBEsol": 2.22, "LDA": 2.09, "HSE06": 3.66, "dielectric-dependent hybrid": 3.82}, "dielectric-dependent_hybrid's_share_of_exact_exchange": 0.184, "space_group": {"r²SCAN+rVV10": "P1, with a polar distortion", "PBEsol": "P1, with a polar distortion", "LDA": "P1, with a polar distortion"}, "a_b_c_A": {"r²SCAN+rVV10": [3.969, 3.962, 3.965], "PBEsol": [3.96, 3.961, 3.955], "LDA": [3.923, 3.912, 3.917]}, "angles_deg": {"r²SCAN+rVV10": [90.1, 89.9, 90.1], "PBEsol": [90.1, 90.0, 90.0], "LDA": [90.2, 89.9, 90.0]}, "volume_per_formula_unit_A3": {"r²SCAN+rVV10": 62.35, "PBEsol": 62.04, "LDA": 60.11}, "mean_polar_shift_of_Ti_along_a_b_c_A": {"r²SCAN+rVV10": [-0.091, 0.122, 0.083], "PBEsol": [-0.097, 0.13, 0.09], "LDA": [-0.082, 0.109, 0.074]}, "polarisation_of_the_ions'_shifts_by_formal_charges_uC_per_cm2": {"r²SCAN+rVV10": 22.4, "PBEsol": 24.9, "LDA": 21.5}, "mean_angle_at_the_anions_that_join_octahedra_deg": {"r²SCAN+rVV10": 163.7, "PBEsol": 162.7, "LDA": 162.9}, "what_explains_them_in_r²SCAN+rVV10": {"by_element": {"Sr": {"mean_bond_A": 2.702, "shortest_bond_A": 2.476, "coordination": 9.8, "largest_shift_A": 0.22, "mean_PBEsol_born_charge_along_a_b_c_e": [2.56, 2.53, 2.55]}, "Ti": {"mean_bond_A": 1.941, "shortest_bond_A": 1.825, "coordination": 5.4, "largest_shift_A": 0.19, "mean_PBEsol_born_charge_along_a_b_c_e": [6.19, 6.04, 6.21]}, "Nb": {"mean_bond_A": 1.962, "shortest_bond_A": 1.907, "coordination": 5.5, "largest_shift_A": 0.13, "mean_PBEsol_born_charge_along_a_b_c_e": [7.26, 6.34, 7.31]}, "Y": {"mean_bond_A": 2.178, "shortest_bond_A": 2.159, "coordination": 6.0, "largest_shift_A": 0.05, "mean_PBEsol_born_charge_along_a_b_c_e": [4.84, 4.68, 4.83]}, "O": {"largest_shift_A": 0.53, "mean_PBEsol_born_charge_along_a_b_c_e": [-2.9, -2.81, -2.91]}}, "framework's_bonds": {"ideal": 48, "lost": 0, "new": 0}, "valence_edge": {"over_the_mean_potential_at_the_oxygen_cores_eV": 122.13, "elements'_shares": {"O": 0.96}}, "conduction_edge": {"over_the_mean_potential_at_the_oxygen_cores_eV": 124.68, "elements'_shares": {"Ti": 0.72, "Nb": 0.17, "O": 0.09}}}, "changes": {"from": "perovskite SrTiO₃, stress-free", "1000 over the mean static permittivity": {"r²SCAN+rVV10": 15.7, "PBEsol": 15.7, "LDA": 14.2, "methods_agree_on_the_sign": "yes"}, "the permittivity between fields of ±1 MV/cm along the most polarisable axis": {"r²SCAN+rVV10": -89.0, "PBEsol": -171.9, "LDA": -65.0, "methods_agree_on_the_sign": "yes"}, "the gap, in eV": {"r²SCAN+rVV10": 0.17, "PBEsol": 0.1, "LDA": 0.11, "HSE06": 0.17, "dielectric-dependent hybrid": 0.4, "methods_agree_on_the_sign": "yes"}}, "r²SCAN+rVV10_structure": {"cell_A": [[7.938, -0.004, 0.005], [-0.004, 7.925, -0.005], [0.005, -0.005, 7.929]], "fractional_positions": {"Sr": "0.9835 0.0027 0.0111; 0.9846 0.0010 0.4938; 0.9881 0.5033 0.0175; 0.9826 0.5125 0.4925; 0.5116 0.0088 0.0152; 0.5039 0.0066 0.4989; 0.5031 0.5041 0.0158; 0.4986 0.5104 0.4978", "Ti": "0.2411 0.2578 0.2620; 0.2408 0.7661 0.2460; 0.7429 0.2562 0.2588; 0.7427 0.2635 0.7572; 0.7400 0.7572 0.2566; 0.7477 0.7635 0.7599", "Nb": "0.2421 0.2483 0.7566", "Y": "0.2522 0.7487 0.7510", "O": "0.2536 0.2855 0.9968; 0.0009 0.2517 0.2439; 0.2439 0.9981 0.2042; 0.2465 0.2013 0.4932; 0.0036 0.2047 0.7559; 0.3094 0.0150 0.7778; 0.2393 0.6950 0.0178; 0.9998 0.7474 0.2623; 0.2540 0.4865 0.2866; 0.2766 0.7818 0.4776; 0.9834 0.7819 0.7264; 0.2219 0.4789 0.6914; 0.7480 0.2433 0.9990; 0.5035 0.2423 0.2532; 0.7552 0.0002 0.2537; 0.7585 0.2529 0.4975; 0.5079 0.2887 0.7419; 0.7151 0.9981 0.7466; 0.7673 0.7560 0.0002; 0.5064 0.7549 0.2293; 0.7467 0.4973 0.2446; 0.7348 0.7444 0.4928; 0.5228 0.6953 0.7609; 0.7953 0.4884 0.7560"}}, "notes_on_the_results": {"doubts": ["In r²SCAN+rVV10, PBEsol and the LDA a field of 1 MV/cm polarises it over 50% more than its static permittivity would, so it's probably driven into or near another form, and may not come back.", "In r²SCAN+rVV10, PBEsol and the LDA the cell is polar, so its permittivity may be a frozen ferroelectric's, and far from that at room temperature."]}, "run_times": ["a search with the learned potential PET-MAD (40 atoms): 244 s on 16 vCPUs (AMD EPYC).", "PBEsol relaxation in VASP, 4 runs (40 atoms): 346 to 795 s each on 32 vCPUs (AMD EPYC).", "PBEsol forces on displaced atoms in VASP, 13 runs (40 atoms): 1,168 to 3,213 s each on 32 vCPUs (AMD EPYC, Intel Xeon).", "r²SCAN+rVV10 relaxation in VASP, 2 runs (40 atoms): 978 to 2,647 s each on 32 vCPUs (Intel Xeon).", "PBEsol permittivity and Born charges by perturbation theory in VASP, 2 runs (40 atoms): 1,725 to 3,258 s each on 32 vCPUs (AMD EPYC).", "r²SCAN+rVV10 forces on displaced atoms in VASP, 7 runs (40 atoms): 915 to 1,735 s each on 32 vCPUs (AMD EPYC, Intel Xeon).", "r²SCAN+rVV10 relaxation under constant forces in VASP, 5 runs (40 atoms): 1,332 to 1,818 s each on 32 vCPUs (AMD EPYC, Intel Xeon).", "r²SCAN+rVV10 levels on a fine mesh in VASP (40 atoms): 601 s on 32 vCPUs (Intel Xeon).", "PBEsol relaxation under constant forces in VASP, 3 runs (40 atoms): 372 to 1,206 s each on 32 vCPUs (AMD EPYC).", "PBEsol levels on a fine mesh in VASP, 2 runs (40 atoms): 660 to 735 s each on 32 vCPUs (AMD EPYC).", "LDA relaxation in VASP (40 atoms): 323 s on 32 vCPUs (Intel Xeon).", "LDA forces on displaced atoms in VASP, 5 runs (40 atoms): 185 to 1,868 s each on 32 vCPUs (AMD EPYC, Intel Xeon).", "LDA permittivity and Born charges by perturbation theory in VASP (40 atoms): 2,237 s on 32 vCPUs (AMD EPYC).", "LDA relaxation under constant forces in VASP, 3 runs (40 atoms): 206 to 1,209 s each on 32 vCPUs (AMD EPYC).", "LDA levels on a fine mesh in VASP (40 atoms): 374 s on 32 vCPUs (Intel Xeon).", "HSE06 single point in VASP (40 atoms): 1,483 s on 32 vCPUs (AMD EPYC).", "dielectric-dependent hybrid single point in VASP (40 atoms): 1,272 s on 32 vCPUs (AMD EPYC)."]}